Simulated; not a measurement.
{"formula": "C6H3Cl2OTl", "space_group": "C2", "property": "orbital make-up of the electronic states", "method": {"name": "r²SCAN+rVV10, with Löwdin's projections of the states", "program": "our DFT code", "known_error": "In our tests on 61 crystals, our DFT code and VASP agreed within 0.05 eV on a centre and 1 point on a share nine times in ten, but another choice of orbitals often changes a share by 10 to 60% of itself, and typically moves a centre by 0.1 eV, or by 0.3 for an early metal's d and 0.7 for a metal's p."}, "notes": ["Our DFT code projects the states on free atoms' orbitals, made orthogonal by Löwdin's method, and our own script averages over energy, so counts and shares are approximate.", "A shell's centre is the mean energy of the middle 80% of its filled states, over all its element's atoms, and its marks are the means around their 10% and 90% points. Its count includes its share of the bonds, so a formally empty shell has one too.", "Energies are from the valence-band top, and states are counted down to −12 eV, or −17 for Tl 6s. A shell may have gaps between its marks, so its centre is a mean and needn't be a level. Weight in a distant band can pull a mark far out, and the centre too.", "The shares of the highest filled and the lowest empty state are means over any states that are degenerate with them. Those within 0.3 eV can differ, since a flatter band nearby can outweigh that state.", "The rest of the states lies in shells that aren't named, such as most elements' outer s, or in no orbital, as between the atoms.", "These states are calculated without spin–orbit coupling, which would split Tl 6p.", "The remaining notes are on the crystal's structure and ground state.", "Another structure of this formula may hold other molecules, as an isomer does, and then isn't a form of the same compound.", "In a crystal of molecules, the gap in r²SCAN+rVV10 was typically 35 to 45% narrower than by G₀W₀ in our tests."], "caution": "Some of these results are doubtful; see the notes after them.", "values": {"filled_shells": {"Tl 6s": {"electrons_per_atom": 1.9, "centre_eV": -3.46, "lower_mark_eV": -6.3, "upper_mark_eV": -1.0}, "Tl 6p": {"electrons_per_atom": 0.6, "centre_eV": -3.16, "lower_mark_eV": -7.3, "upper_mark_eV": -0.4}, "H 1s": {"electrons_per_atom": 0.7, "centre_eV": -6.26, "lower_mark_eV": -10.4, "upper_mark_eV": -4.1}, "C 2p": {"electrons_per_atom": 2.7, "centre_eV": -5.23, "lower_mark_eV": -9.6, "upper_mark_eV": -0.9}, "O 2p": {"electrons_per_atom": 4.7, "centre_eV": -3.59, "lower_mark_eV": -7.5, "upper_mark_eV": -0.5}, "Cl 3p": {"electrons_per_atom": 5.0, "centre_eV": -3.73, "lower_mark_eV": -7.0, "upper_mark_eV": -1.9}}, "shares_within_0.3_eV_of_the_valence_band_top_percent": {"C 2p": 56, "O 2p": 24, "Cl 3p": 13, "Tl 6p": 3, "Tl 6s": 2, "the rest": 1}, "shares_within_0.3_eV_of_the_conduction_band_bottom_percent": {"C 2p": 59, "Tl 6p": 28, "Cl 3p": 3, "O 2p": 1, "the rest": 10}, "shares_of_the_highest_filled_state_percent": {"C 2p": 52, "O 2p": 27, "Cl 3p": 14, "Tl 6p": 4, "Tl 6s": 3, "the rest": 1}, "shares_of_the_lowest_empty_state_percent": {"C 2p": 51, "Tl 6p": 37, "Cl 3p": 2, "O 2p": 1, "the rest": 9}}, "structure": {"cell": {"a": 19.11, "b": 7.508, "c": 14.408, "beta": 132.63}, "sites": [["Tl", "4c", 0.0489, 0, 0.4098], ["Tl", "4c", 0.1456, 0.3404, 0.6738], ["H", "4c", 0.0362, 0.4651, 0.9305], ["H", "4c", 0.0717, 0.3045, 0.8172], ["H", "4c", 0.1165, 0.8388, 0.8026], ["H", "4c", 0.1212, 0.1864, 0.1755], ["H", "4c", 0.159, 0.58, 0.5242], ["H", "4c", 0.2511, 0.8855, 0.6559], ["C", "4c", 0.007, 0.4874, 0.1696], ["C", "4c", 0.0131, 0.3985, 0.7665], ["C", "4c", 0.0419, 0.4258, 0.3635], ["C", "4c", 0.0833, 0.6053, 0.2329], ["C", "4c", 0.1156, 0.5523, 0.4247], ["C", "4c", 0.1372, 0.635, 0.3609], ["C", "4c", 0.1722, 0.8794, 0.7137], ["C", "4c", 0.1718, 0.8046, 0.803], ["C", "4c", 0.1785, 0.1548, 0.0904], ["C", "4c", 0.1793, 0.2205, 0.1816], ["C", "4c", 0.254, 0.1985, 0.0996], ["C", "4c", 0.2478, 0.8307, 0.7226], ["O", "4c", 0.027, 0.3335, 0.4271], ["O", "4c", 0.1054, -0.0057, 0.6283], ["Cl", "4c", 0.0853, 0.0223, 0.9691], ["Cl", "4c", 0.11, 0.7121, 0.1542], ["Cl", "4c", 0.235, 0.7755, 0.4457], ["Cl", "4c", 0.2439, 0.6262, 0.0124]], "relaxed_in": "r²SCAN+rVV10", "starting_structure": "a measured one from the Crystallography Open Database"}, "ground_state": {"method": "r²SCAN+rVV10", "program": "our DFT code", "energy_above_hull_meV_per_atom": 351, "magnetic_order": "none"}, "notes_on_the_results": {"notes": ["What a shell has below the lowest energy that is counted, as in the 2s bands of N, O and F, is left out, so its count can be short. That limit may run through a band here, so the marks and centres of H 1s may depend on it.", "The remaining notes are on the crystal's structure and ground state.", "Another structure of this formula, a measured one (COD 7207346) in space group P2_1/c, lies 13 meV per atom below the crystal."]}, "run_times": {"this_property": ["Our DFT code, r²SCAN+rVV10 single point with density of states (52 atoms, 4×4×4 k-mesh, 9×9×9 k-mesh for the density of states): 27 min on 16 vCPUs (Intel Xeon)."]}}